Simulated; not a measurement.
{"formula": "BiMnO3", "space_group": "Pnma", "property": "relaxed structure and formation energy", "method": {"name": "r²SCAN", "program": "dft", "known_error": "On oxides and halides in our tests, it missed measured formation enthalpies by 0.07 eV per atom and volumes by 1% on average. Its competing phases and elements may have used any of our builds. Put on one zero, their energies agreed within 0.13 meV per atom in nine of ten, but about one magnetic run in fifty ended in another state."}, "notes": ["A learned potential took the relaxation's first steps, and DFT finished it. No distortion of lower symmetry was looked for, except any that an order of spins or orbitals brings, so the crystal may be unstable against one.", "The values with spin–orbit coupling rest on a further run, with no atom moved and the spins started along c. All the others leave it out. In our tests on four compounds of Pb, formation energies lay 0.12 eV per atom below measured enthalpies on average without the coupling, and 0.03 below with it.", "The hull is built from a list of measured and predicted phases of these elements, in the same method. Most of those were relaxed by a learned potential and then loosely by DFT, which in a few left the potential's cell as it was.", "In our tests the cohesive energies of 22 transition metals missed by 0.4 eV per atom on average, and a compound carries its elements' errors in proportion.", "Without spin–orbit coupling, which lowers free atoms of Tl, Pb, Bi and Po, the cohesive energy is too high.", "The states at the Fermi level are averaged over about 0.1 eV.", "A label such as O1 counts that element's sites, in the structure's order.", "The relaxed crystal is itself among the listed phases, one from the Materials Project.", "Without a U, r²SCAN can turn an insulating oxide or halide with moments into a metal.", "r²SCAN can give a metal moments that are too large, or that the real one lacks, and can choose the wrong order."], "caution": "Some of these results are doubtful; see the notes after them.", "structure": {"cell": {"a": 5.623, "b": 7.782, "c": 5.425}, "sites": [["Bi", "4c", 0.0504, 0.25, 0.4924], ["Mn", "4a", 0, 0, 0], ["O", "4c", 0.4755, 0.25, 0.5883], ["O", "8d", 0.2017, 0.5424, 0.7006]], "relaxed_in": "r²SCAN", "before_relaxation": {"source": "a calculated one from the Materials Project", "space_group": "Pnma", "cell": {"a": 5.737, "b": 7.757, "c": 5.603}, "sites": [["Bi", "4c", 0.0446, 0.25, 0.4936], ["Mn", "4a", 0, 0, 0], ["O", "4c", 0.4651, 0.25, 0.6041], ["O", "8d", 0.2113, 0.5487, 0.675]]}}, "values": {"formation_energy_eV_per_atom": -1.664, "energy_above_hull_meV_per_atom": 46, "cohesive_energy_eV_per_atom": 4.47, "band_gap_eV": 0.0, "states_at_fermi_level_per_eV_per_atom": 0.14, "unenhanced_sommerfeld_coefficient_mJ_per_K2_per_mol_of_atoms": 0.33, "density_g_per_cm3": 8.73, "volume_Å3_per_atom": 11.87, "magnetic_order": "ferromagnetic", "kind_of_order_is_decided_in_this_method": false, "net_moment_μB_per_formula_unit": 4.0, "formation_energy_with_spin_orbit_eV_per_atom": -1.564, "band_gap_with_spin_orbit_eV": 0.0, "states_at_fermi_level_with_spin_orbit_per_eV_per_atom": 0.15, "dimensions_of_bonding": 3, "is_polar": false, "nearest_neighbours_Å": {"Mn–O": 2.01, "Bi–O": 2.31}, "neighbours": {"Bi": "8 O at 2.31 to 2.68 Å [1 more O at 3.18 Å]", "Mn": "6 O (4 at 2.01 and 2 at 2.03 Å) [MnO₆ octahedron]", "O1": "2 Mn at 2.01 Å (151° apart) and 2 Bi at 2.31 and 2.45 Å", "O2": "2 Mn at 2.01 and 2.03 Å (151° apart) and 3 Bi (1 at 2.39, 1 at 2.66 and 1 at 2.68 Å)"}, "shortest_distances_of_other_pairs_Å": {"Bi–Mn": 3.19, "Bi–Bi": 3.85, "Mn–Mn": 3.89}, "lowest_mixture_of_other_formulas": [{"formula": "BiMn2O5", "space_group": "Pbam", "share_of_atoms": 0.8, "formation_energy_eV_per_atom": -1.869, "structure_is_from": "the Materials Project"}, {"formula": "Bi2O3", "space_group": "P2_1/c", "share_of_atoms": 0.167, "formation_energy_eV_per_atom": -1.284, "structure_is_from": "the Materials Project"}, {"formula": "Bi", "share_of_atoms": 0.033}], "energy_above_that_mixture_meV_per_atom": 46}, "measured": ["Measured on BiMnO3 (monoclinic distorted perovskite, C2/c): band gap 0.9 eV (powder, soft X-ray emission and absorption).", "Measured on BiMnO3 (perovskite): density 8.43 g/cm³ (from unit-cell volume).", "Measured on BiMnO3 (phase not stated): saturation moment per atom 0.72 μB (polycrystal, bulk).", "Measured on BiMnO3 (phase not stated): saturation moment per atom 0.72 μB (bulk, low temperature, per perovskite unit cell)."], "notes_on_the_results": {"notes": ["Through its 8 O, Bi shares faces with 2 Mn, edges with 4 Bi and 4 Mn, and corners with 6 Bi and 2 Mn. Through its 6 O, Mn shares faces with 2 Bi, edges with 4 Bi, and corners with 2 Bi and 6 Mn (Mn–O–Mn 151°).", "The formation energy is relative to rhombohedral Bi, antiferromagnetic δ-Mn (lower in r²SCAN than its usual form) and O₂ molecules.", "Another structure of this formula, one from the Materials Project in space group C2/c, lies 11 meV per atom below the crystal. That structure has a formation energy of −1.675 eV per atom and 12.2 Å³ per atom, and is listed with 20 atoms in its primitive cell. On its own mesh of k-points, that structure's gap is zero in r²SCAN (a full calculation may find another magnetic order, and a gap that differs by about 1 eV).", "A state with opposed spins, which keeps the starting structure's unequal bonds, lies a little higher, and the real crystal may be in it.", "It has no gap, as the valence and conduction bands overlap, by at least 0.32 eV.", "With spin–orbit coupling it has no gap, as the valence and conduction bands, of both spins together, overlap by at least 0.38 eV. Without it there is none, as they overlap by at least 0.32 eV. The two overlaps come from different k-points, so a change in them needn't all be the coupling's."]}, "run_times": {"relaxation_and_ground_state": ["r²SCAN single point, 25 runs (spin-polarised): from 12 s (20 atoms, 36 k-points) to 2.4 min (40 atoms, 60 k-points, light settings) on 4 vCPUs, summing to 19 min.", "r²SCAN single point, 3 runs (spin-polarised, light settings): from 7 s (20 atoms, 96 k-points) to 24 s (40 atoms, 75 k-points) on 16 vCPUs (AMD EPYC), summing to 42 s.", "r²SCAN single point, 3 runs (spin-polarised, light settings): from 3 s (40 atoms, 48 k-points) to 4 s (80 atoms, 48 k-points) on one H100 GPU, summing to 11 s.", "r²SCAN relaxation, 2 runs (20 atoms, spin-polarised): 23 s (150 k-points, 9 steps) and 68 s (180 k-points, 10 steps) on 16 vCPUs (AMD EPYC).", "r²SCAN relaxation (20 atoms, 392 k-points, spin-polarised, 5 steps): 4 s on one H100 GPU.", "r²SCAN relaxation, 2 runs (20 atoms, spin-polarised): 11 s (36 k-points, 2 steps) and 41 s (72 k-points, 8 steps) on 4 vCPUs (Intel Xeon 6975P-C).", "r²SCAN single point with band energies (20 atoms, 392 k-points, bands at 180 k-points, spin-polarised): 4 s on one H100 GPU.", "r²SCAN single point with band energies, 4 runs (20 atoms, 392 k-points, spin-polarised): from 49 s (bands at 7 k-points) to 2.3 min (bands at 40 k-points) on 4 vCPUs (Intel Xeon), summing to 5.9 min.", "r²SCAN single point with density of states (20 atoms, 90 k-points, 720-point k-mesh for the density of states, spin-polarised): 49 s on 4 vCPUs (Intel Xeon 6975P-C).", "r²SCAN+SOC single point with density of states (20 atoms, 90 k-points, 720-point k-mesh for the density of states): 20 s on one H100 GPU.", "r²SCAN+SOC single point with band energies (20 atoms, 90 k-points, bands at 20 k-points): 2.5 min on 16 vCPUs (AMD EPYC).", "Together these used 3.0 vCPU-hours and 39 s of an H100."]}}